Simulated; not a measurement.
{"formula": "K3SbSe4", "space_group": "R3c", "property": "lattice thermal conductivity", "of": {"temperature_K": 300}, "method": {"name": "the phonons' Boltzmann equation with three-phonon, four-phonon and isotope scattering, and wave-like tunnelling between branches, on forces from r²SCAN+rVV10", "program": "The DFT code, phono3py 4.13 and FourPhonon 1.3, with our own scripts for the force constants", "known_error": "In our test of r²SCAN near 300 K on 7 crystals with such strongly damped phonons, it was typically a factor of 1.4 from the measured value, and mostly too low."}, "notes": ["The conductivity is a mean over directions, for the perfect lattice as it is at 0 K, whether or not that survives to this temperature.", "The force constants were fitted to the forces in 86 randomly displaced supercells, with Born charges found by perturbation theory with r²SCAN.", "The strongest bonds set the cubic forces' share, which says little of a loosely held atom.", "The carriers' medians are weighted by the heat that each mode carries, and that of the free path needn't be the product of the other two. These medians follow whichever modes still carry the heat, so more scattering can raise them.", "Branches are counted from the lowest at each wavevector.", "The phonons' mesh has 375 wavevectors, and a listed mode's share of the heat is that of all its equivalent wavevectors together. The modes nearest Γ also stand for the longer waves that the mesh misses, so their shares, and those of the lowest frequencies, depend on the mesh. The four-phonon rates are sampled at random, so the lifetime and share of a mode that is scattered mostly that way can be far off.", "Tunnelling between branches is in the conductivity, and is left out of the shares of the heat and of the medians.", "An element's sites are numbered in the order in which the structure lists them.", "Wavevectors q are in the reciprocal axes of the conventional cell.", "The values leave out spin–orbit coupling.", "The remaining notes are on the crystal's structure and ground state.", "The gap in r²SCAN+rVV10 is typically 20 to 30% too narrow, by our tests."], "caution": "Some of these results are doubtful; see the notes after them.", "values": {"conductivity_W_per_m_K": 0.34, "conductivity_by_axis_W_per_m_K": {"a": 0.35, "b": 0.35, "c": 0.33}, "isotopically_pure_conductivity_W_per_m_K": 0.34, "conductivity_in_100_nm_grains_W_per_m_K": 0.33, "conductivity_by_axis_within_one_100_nm_grain_W_per_m_K": {"a": 0.34, "b": 0.34, "c": 0.32}, "frequency_below_which_heat_is_carried_in_100_nm_grains_cm-1": {"50%": 35, "90%": 114}, "percent_of_heat_by_the_lowest_three_branches_in_100_nm_grains": 44, "lattice_thermal_diffusivity_mm2_per_s": 0.27, "isochoric_heat_capacity_MJ_per_m3_K": 1.27, "heat_carriers": {"median_free_path_nm": 1.8, "median_speed_km_per_s": 1.1, "median_lifetime_ps": 1.8, "percent_of_heat_capacity_that_carries_half_the_heat": 3.5}, "frequency_below_which_heat_is_carried_cm-1": {"50%": 35, "90%": 112}, "percent_of_heat_by_frequency_cm-1": {"0 to 20": 23, "20 to 40": 39, "40 to 60": 13, "60 to 80": 2, "80 to 100": 10, "100 to 120": 5, "120 to 140": 3, "140 to 160": 1, "over 160": 4}, "percent_of_heat_by_branch": {"1": 17, "2": 21, "3": 8, "4": 8, "5": 11, "6": 2, "7 to 48": 34}, "modes_that_carry_the_most_heat": [{"branch": 2, "at": "q = (1/5, 0, 0)", "equivalent_wavevectors": 6, "frequency_cm-1": 11, "speed_km_per_s": 1.7, "lifetime_ps": 6.3, "percent_of_heat": 2.7}, {"branch": 1, "at": "q = (1/5, 0, 0)", "equivalent_wavevectors": 6, "frequency_cm-1": 9, "speed_km_per_s": 1.5, "lifetime_ps": 5.0, "percent_of_heat": 1.9}, {"branch": 5, "at": "q = (1/5, 0, 2/5)", "equivalent_wavevectors": 6, "frequency_cm-1": 35, "speed_km_per_s": 2.3, "lifetime_ps": 3.7, "percent_of_heat": 1.8}, {"branch": 1, "at": "q = (0, 0, 1/5)", "equivalent_wavevectors": 2, "frequency_cm-1": 8, "speed_km_per_s": 1.7, "lifetime_ps": 16, "percent_of_heat": 1.6}, {"branch": 2, "at": "q = (0, 0, 1/5)", "equivalent_wavevectors": 2, "frequency_cm-1": 8, "speed_km_per_s": 1.7, "lifetime_ps": 16, "percent_of_heat": 1.6}, {"branch": 5, "at": "q = (1/5, 1/5, 1/5)", "equivalent_wavevectors": 12, "frequency_cm-1": 35, "speed_km_per_s": 1.8, "lifetime_ps": 2.5, "percent_of_heat": 1.6}, {"branch": 3, "at": "q = (1/5, 0, 0)", "equivalent_wavevectors": 6, "frequency_cm-1": 16, "speed_km_per_s": 2.2, "lifetime_ps": 2.2, "percent_of_heat": 1.6}, {"branch": 2, "at": "q = (0, 1/5, 1/5)", "equivalent_wavevectors": 6, "frequency_cm-1": 14, "speed_km_per_s": 1.8, "lifetime_ps": 4.0, "percent_of_heat": 1.5}], "heat_capacity_weighted_anharmonic_linewidth_percent_of_frequency": 6.6, "cubic_forces_at_classical_thermal_displacements_percent_of_harmonic": 23, "four_phonon_percent_of_heat_carrying_phonons_scattering": 32, "tunnelling_percent_of_conductivity": 48}, "structure": {"cell": {"a": 11.426, "c": 13.335}, "sites": [["K", "18b", 0.0058, 0.4723, 0], ["Sb", "6a", 0, 0, 0.0069], ["Se", "6a", 0, 0, 0.3202], ["Se", "18b", 0.0951, 0.5296, 0.735]], "relaxed_in": "r²SCAN+rVV10", "starting_structure": "a measured one from the Crystallography Open Database"}, "ground_state": {"method": "r²SCAN+rVV10", "program": "dft", "energy_above_hull_meV_per_atom": 0, "magnetic_order": "none"}, "notes_on_the_results": {"notes": ["The conductivity would be 33% higher without four-phonon scattering, and 2% lower in the relaxation-time approximation.", "Our own correction for the longest sound waves, which phono3py's mesh samples poorly, gives 4% of the conductivity.", "The grains' walls are taken to scatter every phonon. The conductivity in grains includes 0.16 W/(m K) of tunnelling, which was calculated again with the walls' scattering added to the modes' widths. The values by axis within one grain include tunnelling.", "Tunnelling isn't calculated again for the mean values without four-phonon scattering and with one isotope of each element, but is held at 0.16 W/(m K).", "By the fitted force constants, the lowest optical mode at Γ is 21 cm⁻¹, with 51% of its kinetic energy on K and 45% on Se (29% on Se1 and 16% on Se2); and the lowest mode of the waves that double the cell, at q = (1/2, 0, 1/2), is 20 cm⁻¹, with 50% of its kinetic energy on Se (34% on Se2 and 16% on Se1), 35% on K and 15% on Sb. Under 40 cm⁻¹ the fit can be off by tens of cm⁻¹, and can hide a weak instability. A mode can be low because its atoms are heavy, so these shares needn't show which atom is held most loosely.", "At 300 K its phonons are strongly damped. Heat then also shifts their frequencies, which is left out, and can change the value by a third or more.", "A separate calculation of its harmonic spectrum, by frozen waves, found no imaginary mode at its own wavevectors."]}, "run_times": {"this_property": ["Drawing of randomly displaced supercells: 1 s on 4 vCPUs (AMD EPYC).", "r²SCAN+rVV10 single point, 60 runs: from 18 s (48 atoms, 4 k-points) to 3.5 min (64 atoms, 4 k-points) on 4 vCPUs, summing to 59 min.", "r²SCAN+rVV10 single point, 25 runs: from 7 s (48 atoms, 4 k-points) to 30 s (64 atoms, 2×2×2 k-mesh) on 16 vCPUs, summing to 7.5 min.", "r²SCAN+rVV10 single point, 5 runs (80 atoms, 4 k-points): 3 s each on one H100 GPU, summing to 15 s.", "r²SCAN DFPT permittivity and Born charges with their ground state (16 atoms, 32 k-points, further k-points of its own for the field's response): 18 s on 16 vCPUs (AMD EPYC).", "phono3py and FourPhonon, phonon Boltzmann transport with three-phonon scattering and randomly sampled four-phonon processes, after a fit of force constants to given forces (16 atoms, 375 three-phonon q-points): 4.0 min on 16 vCPUs (AMD EPYC).", "Together these used 7.0 vCPU-hours and 15 s of an H100."]}}